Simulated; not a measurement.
{"layers_of": "Cp", "formula": "C5H5", "series": "Only the coverage changes.", "abbreviations": {"Cp": "cyclopentadienyl, C5H5"}, "face": "tetragonal MoSi₂(110)", "about": "Part of a network of reactions for the thermal atomic layer deposition of MoSi2 on itself. The slab was cut from the crystal at rev-vdW-DF2's lattice (a = 3.215, c = 7.867 Å), and is 6.8 Å thick, with its lowest 50% of atoms held and Mo and Si outermost. In rev-vdW-DF2 its surface energy is 8% above that of the lowest face that was tried, (112), at chemical potentials midway between those of the film's equilibria with its two neighbouring solids. In rev-vdW-DF2's tests of this slab with Cl, CO and an adatom, a finer k-mesh than the energies' moved an energy of adsorption by up to 0.005 eV (0.2%), a wider cell (where the site was the same) by 0.007 eV (0.3%), and more held layers by 0.04 eV (2.1%), where the percentages are of those energies' mean size. The film is taken to be this form of the crystal, though it may grow in another, or be amorphous.", "method": "Plane-wave PAW DFT in our DFT code. rev-vdW-DF2 made the structures and vibrations, from starts that learned potentials proposed, and r²SCAN+rVV10, optB88-vdW and RPBE are single points on those structures. optB88-vdW is close kin to rev-vdW-DF2, so their agreement shows little. RPBE has no dispersion, so it binds large fragments too weakly, to the slab and to each other. A star marks what is adsorbed. Energies are electronic, with no zero-point energy unless they say so. PET-MAD ran with D3 dispersion. The slab is Mo36Si72, with its lowest 54 atoms held, in a cell of 1.61 nm² by 25 Å, with a dipole correction. Its k-mesh is 2×2 shifted for structures and 3×3 shifted for energies, which are extrapolated from a Gaussian smearing of 0.2 eV. Each energy had a search for lower electronic states. rev-vdW-DF2's also tested for a magnet, and the other methods have spin only where it found one. Each layer is the lowest that was found with every copy whole and touching the slab, and with no atom of the slab over about 1.8 Å from its site. It has to repeat with the cell, so an order that doesn't fit is missed. Copies may not come within bonding distance, of about 1.25 single bonds, except by metal, Si or B atoms, or as bare P. Nothing here tests a layer against breaking up, or against a compound of the film. The cell holds only a few copies, and some counts can't pack evenly in it. So where the binding jumps, and by how much, depends on the cell as well as on the ligand. ", "known_errors": ["Against 9 binding energies of H, O and small molecules on Ru, Rh and Ir, derived from measurements, the mean absolute error was 0.33 eV (29% of the mean size) in rev-vdW-DF2, 0.49 (43%) in r²SCAN+rVV10, 0.33 (29%) in optB88-vdW and 0.29 (25%) in RPBE. In rev-vdW-DF2, all of them were too strong. RPBE's error is mostly that of NH₃ and two alkanes, which it binds too weakly or not at all. In rev-vdW-DF2, 7 differences between them of over 0.2 eV (0.61 on average) were 25% off, and 100% had the right sign. So rev-vdW-DF2 missed our pass mark (0.2 eV and 25%, with differences under 50% off and 85% right in sign). Trends between faces are barely tested. No measured case had a halogen, a precursor or a large ligand, or was on Mo or a compound.", "Against the 7 densest layers seen in vacuum on Ru and Rh, the mean absolute error was 0.10 of a layer (17% of the mean size) in rev-vdW-DF2, 0.14 (23%) in r²SCAN+rVV10, 0.10 (17%) in optB88-vdW and 0.08 (14%) in RPBE. Ours end where one more molecule binds by under 30 kT, partly at assumed temperatures, and Cl's and Br's were 56% and 31% too dense in rev-vdW-DF2, though slow sticking may limit the measured ones. Against 2 measured falls of binding with coverage on Ru, the mean absolute error was 0.18 eV (41% of the mean size) in rev-vdW-DF2, 0.15 (34%) in r²SCAN+rVV10, 0.18 (40%) in optB88-vdW and 0.07 (16%) in RPBE. So rev-vdW-DF2 met our pass mark (20% in the layers, and 0.2 eV and 50% in the falls). No measured case was of a large ligand, or on Mo or a compound.", "For 42 random fragments and faces, a search twice as long from another seed differed by 0.010 eV a copy on average over 216 counts (4% of their mean change with coverage), and 0.24 at worst, where no atom of the slab had moved by over 0.8 Å. Where one had, it was 0.037 eV a copy on average over 69 counts (11% of their mean change with coverage), and 0.23 at worst.", "In 54 random cases with no spin in the narrower cells, VASP's r²SCAN+rVV10 gave the changes in a copy's mean energy with coverage within 0.011 eV of this program's on average (2.4% of their mean size), and 0.05 eV at worst."], "search": "At each count the learned potential PET-MAD began 64 to 96 relaxations, of ordered and random arrangements and of changes to the lowest. Another learned potential also ranked the lowest, with short anneals. DFT relaxed up to 5 of each count, and a lower one may exist.", "reaction": "5 CH4(g) → (Cp)* + 7.5 H2(g)", "how_to_read": "A further copy's energy is the mean for those added since the row before. Structures have z from the clean slab's highest atom, and leave out H. Distances between copies leave out H.", "clean_face_in_rev-vdW-DF2": {"sides_Å": [[13.63, 0.0], [-6.8, 11.81]], "repeats_of_its_smallest_cell": 9, "work_function_eV": 4.45, "highest_atoms_Å": "Si -3.42 7.22 -2.26; Si -1.15 3.29 -2.26; Si 1.13 7.23 -2.26; Si -5.68 11.16 -2.26; Si 3.40 3.29 -2.26; Si 5.67 7.23 -2.26; Si -1.14 11.16 -2.26; Si 7.94 3.29 -2.26; Si 3.40 11.16 -2.26; Si -1.11 8.52 -2.26; Si 1.15 4.58 -2.26; Si 3.43 8.52 -2.26; Si 3.42 0.65 -2.26; Si 5.70 4.58 -2.26; Si 7.97 8.52 -2.26; Si 7.97 0.65 -2.26; Si 10.24 4.58 -2.26; Si 12.51 0.65 -2.26; Mo -3.40 9.84 -2.31; Mo -1.13 5.90 -2.31; Mo 1.14 9.84 -2.31; Mo 1.14 1.97 -2.31; Mo 3.41 5.90 -2.31; Mo 5.69 9.84 -2.31; Mo 5.68 1.97 -2.31; Mo 7.96 5.90 -2.31; Mo 10.22 1.97 -2.31; Si -2.30 9.20 0.00; Si -0.03 5.27 0.00; Si 2.25 9.21 0.00; Si 2.24 1.33 0.00; Si 4.51 5.27 0.00; Si 6.79 9.20 0.00; Si 6.78 1.33 0.00; Si 9.06 5.27 0.00; Si 11.33 1.33 0.00; Si -2.23 6.54 0.00; Si 0.04 2.60 0.00; Si 2.31 6.54 0.00; Si -4.50 10.48 0.00; Si 4.58 2.60 0.00; Si 6.85 6.54 0.00; Si 0.04 10.48 0.00; Si 9.12 2.60 0.00; Si 4.59 10.48 0.00; Mo -4.54 7.87 -0.11; Mo -2.27 3.94 -0.11; Mo 0.01 7.87 -0.11; Mo 0.00 0.00 -0.11; Mo 2.27 3.94 -0.11; Mo 4.55 7.87 -0.11; Mo 4.54 0.00 -0.11; Mo 6.82 3.94 -0.11; Mo 9.09 0.00 -0.11"}, "layers": [{"copies": 1, "per_nm²": 0.6, "each_further_copy_eV": {"rev-vdW-DF2": 4.85, "r²SCAN+rVV10": 5.64, "optB88-vdW": 4.89, "RPBE": 6.57, "range": "1.72 eV, 31% of their mean size (0.79 eV without RPBE)", "signs": "agree"}, "in_rev-vdW-DF2": {"copies_by_their_bonds": {"C to 1 Mo (×5)": 1}, "bonds_to_the_slab_Å": {"C–Mo": "2.36 to 2.37"}, "mean_bader_charge_e": -0.31, "work_function_eV": 4.05, "largest_move_of_a_slab_atom_Å": 0.59, "structure_Å": "C 8.02 0.39 2.49; C 9.05 1.38 2.46; C 10.31 0.70 2.46; C 10.05 -0.70 2.48; C 8.64 -0.90 2.51"}}, {"copies": 2, "per_nm²": 1.2, "each_further_copy_eV": {"rev-vdW-DF2": 4.86, "r²SCAN+rVV10": 5.67, "optB88-vdW": 4.9, "RPBE": 6.6, "range": "1.74 eV, 32% of their mean size (0.81 eV without RPBE)", "signs": "agree"}, "mean_of_all_copies_eV": {"rev-vdW-DF2": 4.85, "r²SCAN+rVV10": 5.66, "optB88-vdW": 4.9, "RPBE": 6.58}, "in_rev-vdW-DF2": {"copies_by_their_bonds": {"C to 1 Mo (×5)": 2}, "bonds_to_the_slab_Å": {"C–Mo": "2.36 to 2.38"}, "to_the_nearest_other_copy_Å": "5.60", "mean_bader_charge_e": -0.34, "work_function_eV": 3.74, "largest_move_of_a_slab_atom_Å": 0.6, "structure_Å": "C 4.57 9.30 2.46; C 3.47 8.40 2.50; C 3.99 7.07 2.53; C 5.41 7.16 2.51; C 5.77 8.54 2.47; C -3.34 4.42 2.50; C -2.26 5.36 2.47; C -1.04 4.63 2.46; C -1.36 3.24 2.50; C -2.78 3.11 2.53"}}, {"copies": 3, "per_nm²": 1.9, "each_further_copy_eV": {"rev-vdW-DF2": 5.14, "r²SCAN+rVV10": 5.93, "optB88-vdW": 5.21, "RPBE": 7.02, "range": "1.88 eV, 32% of their mean size (0.79 eV without RPBE)", "signs": "agree"}, "mean_of_all_copies_eV": {"rev-vdW-DF2": 4.95, "r²SCAN+rVV10": 5.75, "optB88-vdW": 5.0, "RPBE": 6.73}, "in_rev-vdW-DF2": {"copies_by_their_bonds": {"C to 1 Mo (×5)": 2, "C to 1 Mo; C to 1 Mo and 1 Si (×2)": 1}, "bonds_to_the_slab_Å": {"C–Mo": "2.33 to 2.67", "C–Si": "2.03 to 2.10"}, "to_the_nearest_other_copy_Å": "3.88 to 4.84", "mean_bader_charge_e": -0.63, "work_function_eV": 3.62, "largest_move_of_a_slab_atom_Å": 0.63, "structure_Å": "C 2.94 7.83 2.86; C 2.05 6.82 2.62; C 2.70 5.81 1.76; C 4.16 6.19 1.70; C 4.23 7.57 2.24; C -3.39 4.49 2.50; C -2.25 5.35 2.46; C -1.08 4.54 2.47; C -1.50 3.17 2.51; C -2.92 3.15 2.53; C 5.54 -0.69 2.50; C 5.78 0.72 2.48; C 4.52 1.38 2.50; C 3.50 0.39 2.53; C 4.13 -0.89 2.54"}}, {"copies": 4, "per_nm²": 2.5, "each_further_copy_eV": {"rev-vdW-DF2": 5.16, "r²SCAN+rVV10": 5.91, "optB88-vdW": 5.08, "RPBE": 6.91, "range": "1.83 eV, 32% of their mean size (0.83 eV without RPBE)", "signs": "agree"}, "mean_of_all_copies_eV": {"rev-vdW-DF2": 5.0, "r²SCAN+rVV10": 5.79, "optB88-vdW": 5.02, "RPBE": 6.77}, "in_rev-vdW-DF2": {"copies_by_their_bonds": {"C to 1 Mo (×2); C to 1 Si": 2, "C to 1 Mo (×5)": 1, "C to 1 Mo; C to 1 Mo and 1 Si (×2); H to 1 Mo": 1}, "bonds_to_the_slab_Å": {"C–Mo": "2.34 to 2.63", "C–Si": "2.05 to 2.12", "H–Mo": "2.17"}, "to_the_nearest_other_copy_Å": "3.80 to 4.02", "mean_bader_charge_e": -0.74, "work_function_eV": 3.8, "largest_move_of_a_slab_atom_Å": 0.55, "structure_Å": "C 1.21 4.41 2.43; C 1.80 3.11 2.46; C 3.21 3.27 2.44; C 3.51 4.66 2.41; C 2.27 5.37 2.40; C 6.22 7.96 2.85; C 7.09 8.99 2.59; C 6.40 9.98 1.72; C 4.95 9.56 1.69; C 4.93 8.18 2.23; C 9.44 5.08 2.33; C 8.77 3.85 2.75; C 9.67 2.81 2.72; C 11.00 3.32 2.41; C 10.89 4.72 2.25; C -0.32 10.69 2.34; C -1.00 9.46 2.72; C -2.36 9.67 2.71; C -2.63 11.07 2.44; C -1.38 11.73 2.29"}}, {"copies": 5, "per_nm²": 3.1, "each_further_copy_eV": {"rev-vdW-DF2": 5.82, "r²SCAN+rVV10": 6.5, "optB88-vdW": 5.79, "RPBE": 7.77, "range": "1.98 eV, 31% of their mean size (0.71 eV without RPBE)", "signs": "agree"}, "mean_of_all_copies_eV": {"rev-vdW-DF2": 5.16, "r²SCAN+rVV10": 5.93, "optB88-vdW": 5.17, "RPBE": 6.97}, "in_rev-vdW-DF2": {"copies_by_their_bonds": {"C to 1 Mo; C to 1 Mo and 1 Si (×2)": 2, "C to 1 Mo": 1, "C to 1 Mo (×5)": 1, "C to 1 Mo (×2); C to 1 Si": 1}, "bonds_to_the_slab_Å": {"C–Mo": "2.33 to 2.66", "C–Si": "2.02 to 2.12"}, "to_the_nearest_other_copy_Å": "3.20 to 3.81", "mean_bader_charge_e": -0.77, "work_function_eV": 4.05, "largest_move_of_a_slab_atom_Å": 0.54, "structure_Å": "C 4.51 7.96 2.42; C 4.53 9.28 3.03; C 3.58 9.30 4.05; C 2.99 8.00 4.15; C 3.55 7.18 3.18; C 9.51 8.81 2.48; C 10.21 7.57 2.44; C 9.25 6.52 2.41; C 7.95 7.11 2.44; C 8.11 8.53 2.49; C 5.19 3.93 2.85; C 4.30 2.92 2.60; C 4.96 1.90 1.74; C 6.42 2.30 1.69; C 6.48 3.68 2.23; C 11.00 3.14 2.45; C 12.21 3.85 2.30; C 13.31 2.86 2.37; C 12.69 1.60 2.75; C 11.32 1.75 2.72; C -0.60 9.36 2.98; C -0.15 10.62 2.72; C 0.97 10.55 1.75; C 1.31 9.08 1.64; C 0.16 8.35 2.24"}}, {"copies": 6, "per_nm²": 3.7, "each_further_copy_eV": {"rev-vdW-DF2": 6.37, "r²SCAN+rVV10": 7.15, "optB88-vdW": 6.31, "RPBE": 8.48, "range": "2.17 eV, 31% of their mean size (0.84 eV without RPBE)", "signs": "agree"}, "mean_of_all_copies_eV": {"rev-vdW-DF2": 5.36, "r²SCAN+rVV10": 6.13, "optB88-vdW": 5.36, "RPBE": 7.22}, "in_rev-vdW-DF2": {"copies_by_their_bonds": {"C to 1 Mo": 2, "C to 1 Mo; C to 1 Mo and 1 Si (×2); H to 1 Mo": 2, "C to 1 Mo; C to 1 Mo and 1 Si (×2)": 1, "C to 1 Mo (×2); C to 1 Si": 1}, "bonds_to_the_slab_Å": {"C–Mo": "2.33 to 2.65", "C–Si": "1.97 to 2.10", "H–Mo": "2.14"}, "to_the_nearest_other_copy_Å": "3.04 to 3.30", "mean_bader_charge_e": -0.86, "work_function_eV": 4.29, "largest_move_of_a_slab_atom_Å": 0.48, "structure_Å": "C 5.08 3.84 2.92; C 4.26 2.76 2.70; C 4.93 1.82 1.78; C 6.35 2.30 1.68; C 6.33 3.68 2.23; C 4.42 7.85 2.34; C 4.47 9.11 3.08; C 3.60 9.04 4.15; C 2.99 7.74 4.16; C 3.48 7.02 3.09; C -1.28 8.33 2.89; C -0.06 7.76 2.34; C 0.83 8.85 2.08; C 0.08 10.14 2.35; C -1.21 9.69 2.91; C -0.46 1.38 3.08; C -0.09 2.66 2.77; C 0.97 2.62 1.74; C 1.36 1.17 1.63; C 0.27 0.40 2.28; C 9.11 7.77 2.33; C 7.81 8.13 2.87; C 7.35 7.10 3.68; C 8.35 6.09 3.72; C 9.41 6.46 2.92; C 8.88 1.35 3.19; C 9.51 0.39 2.29; C 10.53 1.17 1.57; C 10.21 2.63 1.78; C 9.27 2.63 2.90"}}, {"copies": 7, "per_nm²": 4.3, "each_further_copy_eV": {"rev-vdW-DF2": 6.29, "r²SCAN+rVV10": 7.12, "optB88-vdW": 5.97, "RPBE": 8.05, "range": "2.08 eV, 30% of their mean size (1.15 eV without RPBE)", "signs": "agree"}, "mean_of_all_copies_eV": {"rev-vdW-DF2": 5.5, "r²SCAN+rVV10": 6.27, "optB88-vdW": 5.45, "RPBE": 7.34}, "in_rev-vdW-DF2": {"copies_by_their_bonds": {"C to 1 Mo": 3, "C to 1 Mo; C to 1 Mo and 1 Si (×2); H to 1 Mo": 2, "C to 1 Mo; C to 1 Si; H to 1 Mo": 1, "C to 1 Mo; C to 1 Si": 1}, "bonds_to_the_slab_Å": {"C–Mo": "2.34 to 2.57", "C–Si": "1.98 to 2.12", "H–Mo": "2.10 to 2.14"}, "to_the_nearest_other_copy_Å": "3.13 to 3.35", "mean_bader_charge_e": -0.66, "work_function_eV": 4.45, "largest_move_of_a_slab_atom_Å": 0.42, "structure_Å": "C 1.21 0.50 3.16; C 2.18 1.44 2.89; C 1.75 2.26 1.75; C 0.30 1.91 1.56; C 0.09 0.62 2.26; C 1.93 7.00 2.89; C 0.69 7.04 2.25; C 0.06 5.72 2.40; C 0.96 4.97 3.25; C 2.08 5.73 3.53; C 6.85 2.11 3.77; C 5.47 2.44 3.76; C 5.26 3.49 2.88; C 6.56 3.87 2.31; C 7.52 2.99 2.93; C 10.83 5.58 4.23; C 10.38 5.39 2.93; C 10.89 4.13 2.44; C 11.63 3.55 3.54; C 11.61 4.44 4.60; C 2.06 10.36 2.93; C 2.13 11.69 2.32; C 3.27 12.33 2.96; C 3.86 11.44 3.85; C 3.10 10.22 3.83; C -2.04 8.94 2.66; C -1.51 10.18 2.92; C -2.24 11.22 2.23; C -3.46 10.58 1.67; C -3.17 9.10 1.72; C 5.21 8.29 2.35; C 6.43 9.11 2.48; C 7.38 8.29 3.19; C 6.83 7.03 3.40; C 5.49 7.03 2.90"}}, {"copies": 9, "per_nm²": 5.6, "mean_of_all_copies_eV": {"rev-vdW-DF2": 6.17, "r²SCAN+rVV10": 6.95, "optB88-vdW": 6.1, "RPBE": 8.1}, "in_rev-vdW-DF2": {"copies_by_their_bonds": {"C to 1 Si": 3, "C to 1 Mo; C to 1 Si; H to 1 Mo": 2, "C to 1 Mo; H to 1 Mo": 1, "C to 1 Mo; C to 1 Mo and 1 Si (×2); H to 1 Mo": 1, "C to 1 Mo and 1 Si; H to 1 Mo": 1, "C to 1 Mo; C to 1 Mo and 1 Si (×2)": 1}, "bonds_to_the_slab_Å": {"C–Mo": "2.23 to 2.69", "C–Si": "1.99 to 2.09", "H–Mo": "1.93 to 2.13"}, "to_the_nearest_other_copy_Å": "2.86 to 3.05", "mean_bader_charge_e": -0.73, "work_function_eV": 4.07, "largest_move_of_a_slab_atom_Å": 0.81, "structure_Å": "C 1.11 5.83 4.39; C 0.83 4.88 3.44; C 0.07 5.52 2.34; C 0.01 6.95 2.73; C 0.58 7.10 3.97; C 7.74 9.46 4.94; C 8.10 8.94 3.74; C 6.96 9.04 2.78; C 5.94 9.77 3.57; C 6.40 10.00 4.83; C 7.21 2.41 4.36; C 7.78 2.95 3.22; C 6.73 3.18 2.24; C 5.51 2.72 2.88; C 5.79 2.27 4.15; C 1.66 0.22 2.93; C 2.48 1.27 2.70; C 1.84 2.16 1.70; C 0.41 1.70 1.62; C 0.43 0.33 2.17; C 2.74 10.43 4.41; C 2.53 9.32 3.63; C 1.96 9.74 2.33; C 1.99 11.23 2.41; C 2.39 11.60 3.68; C 10.07 6.16 4.15; C 10.36 6.47 2.85; C 9.13 6.38 2.04; C 8.10 5.98 3.02; C 8.67 5.83 4.25; C 12.07 2.27 4.42; C 11.66 1.26 3.60; C 11.07 1.83 2.37; C 11.22 3.30 2.55; C 11.79 3.53 3.78; C -0.83 10.24 3.96; C -0.92 11.33 3.03; C -1.96 11.08 2.14; C -2.50 9.74 2.44; C -1.78 9.30 3.63; C 4.34 7.57 2.17; C 3.23 6.77 1.58; C 3.63 5.33 1.82; C 4.54 5.41 3.00; C 4.93 6.69 3.17"}}], "denser_layers": "With 10 copies PET-MAD's relaxations left no such layer: two copies came within bonding distance (31 starts); a copy rose out of contact with the slab (1 start). DFT didn't try that count. Beyond 7 in the cell further copies bind over 3.5 eV more weakly than a lone one in rev-vdW-DF2, so those rows are forced packings. A real layer may saturate well before that, or take up more by rebuilding the face further.", "whether_the_methods_agree_on_further_copies": {"margin_eV": 0.05, "on_each_member's_sign": {"agree": 7, "disagree": 0}, "on_each_pair's_order": {"agree": 18, "disagree": 0, "too_close_to_tell": 3}}, "doubts": ["Some of these results are doubtful; see the notes after them."], "notes_on_the_results": {"doubts": ["With 9 in the cell, atoms of the slab move by up to 0.8 Å, which the listed structures don't show. So those energies include a lifting of atoms or a rebuilding of the face, which wasn't searched for itself. They can lie several eV a cell above the lowest, so no further copy's energy is listed between such a row and the next."]}, "run_times": ["a search for a fragment's layers with the learned potential PET-MAD (218 atoms): 7,585 s on 16 vCPUs (AMD EPYC).", "anneals by molecular dynamics, and relaxations with a learned potential, and not DFT, 8 runs (118 to 198 atoms): 112 to 150 s each on one shared H100.", "relaxations with a learned potential, and not DFT, 8 runs (118 to 198 atoms): 2 to 5 s each on one shared H100.", "rev-vdW-DF2 relaxation of a slab in our DFT code, 35 runs (108 to 198 atoms): 53 to 1,219 s each on 16 vCPUs (AMD EPYC, Intel Xeon).", "rev-vdW-DF2 single point on a slab in our DFT code, with a search for lower electronic states, 10 runs (108 to 198 atoms): 39 to 999 s each on 16 vCPUs (AMD EPYC, Intel Xeon).", "r²SCAN+rVV10 single point on a slab in our DFT code, with a search for lower electronic states, 9 runs (108 to 198 atoms): 198 to 807 s each on 16 vCPUs (AMD EPYC, Intel Xeon).", "optB88-vdW single point on a slab in our DFT code, with a search for lower electronic states, 9 runs (108 to 198 atoms): 76 to 334 s each on 16 vCPUs (AMD EPYC, Intel Xeon).", "RPBE single point on a slab in our DFT code, with a search for lower electronic states, 9 runs (108 to 198 atoms): 53 to 262 s each on 16 vCPUs (AMD EPYC, Intel Xeon)."]}